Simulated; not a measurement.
{"film": "Cu", "face": "Cu(111)", "precursor": "Cu(P(CH3)3)Cp", "co_reactants": ["O3", "H2"], "abbreviations": {"CpH": "cyclopentadiene, C5H6", "Cp": "cyclopentadienyl, C5H5"}, "about": "A calculated cycle of thermal atomic layer deposition (ALD), in growth on one face of the film itself, so it says nothing of nucleation on another material. Its values are calculated, and use a measurement only where they say so. The precursor and the process may never have been tried, and volatility wasn't calculated. * marks an adsorbed species, (g) a gas and (s) a solid. Formulas show which atoms are joined, and no multiple bonds.", "caveat": "In rev-vdW-DF2's tests of this slab with Cl, CO and an adatom, a finer k-mesh than the energies' moved an energy of adsorption by up to 0.02 eV (1.4%), a wider cell (where the site was the same) by 0.03 eV (2.2%), and more held layers by 0.04 eV (3.0%), where the percentages are of those energies' mean size.", "series": ["Thermal ALD on Cu(111) with O3 and then H2, in which the metal's precursor changes", "Thermal ALD on Cu(111) from Cu(P(CH3)3)Cp, in which the co-reactant changes", "Thermal ALD from Cu(P(CH3)3)Cp and O3 and then H2, in which the film or its face changes"], "conditions": "Cu(P(CH3)3)Cp at 10 Pa for 2 s, then O3 at 100 Pa for 10 s, then H2 at 100 Pa for 10 s, each followed by 5 s in vacuum.", "method": {"slab": "The slab was cut from the crystal at rev-vdW-DF2's lattice (a = 3.608 Å), and is 6.2 Å thick, with its lowest 50% of atoms held.", "dft": "Plane-wave PAW DFT in our DFT code. Each adsorbed fragment and each step was calculated alone on a slab about 11 to 14 Å wide. Learned potentials proposed poses and paths, and rev-vdW-DF2 gave the structures and the adsorbates' harmonic vibrations. r²SCAN+rVV10, optB88-vdW and RPBE are single points on those. optB88-vdW is close kin to rev-vdW-DF2, so their agreement shows little. RPBE has no dispersion, and can leave a molecule unbound on those structures, which acts as a false barrier to its landing, so its kinetics means little for bulky precursors.", "network": "The steps were listed by rule: the loss of each ligand, the scissions of small fragments, chosen transfers of H and of ligands, and the ways to volatile products. A step outside that list may be faster. A metal complex or silane that any of our cycles doses is taken only in the pose in which it lands, even where a step makes it on the face. Some have a form that is lower by 0.2 to about 2 eV, so such a step can be far too slow. A larger ligand breaks down only by the one or two routes that a rough search with the learned potential PET-MAD found easiest, and takes H in one order. That choice matters: for one Ru precursor, adding other cycles' carbon fragments cut the growth 7 to 600 times, and the precursor's own deposition thousands of times.", "rates": "Harmonic transition-state theory, on the adsorbates' own modes less a saddle's lowest, with those under 50 cm⁻¹ raised to that, and ideal gases with their full entropy. There's no tunnelling, and equivalent paths count once. Diffusion and a molecule's landing in its adsorbed state are assumed to have no barrier. An atom joins or leaves a solid, with no barrier, as a bare adatom. On a flat face a lone one usually lies well above the solid, so the last ligand may leave more easily at a real step or island. A metal atom can also do so with one of the face's O, as at a kink, and in a further run with one halogen. Either can give etching, which may or may not be real. Where DFT's layers of a compound film's own elements, or of Al or Zn, gather into islands, atoms also pass straight between those and the solids, which can speed etching as well as growth, though a step's values are a lone adatom's. Other atoms first have to leave theirs.", "simulation": "Our own mean-field rate equations, with 15 sites a nm² and nothing fitted to measurements, ran from the clean face for up to 100 cycles. Residues can go on building up for thousands, so even a growth that isn't marked as still changing may later fall, or stop. By-products never return, one with a metal, Si or B but no C or H leaves no faster than its vapour pressure in that functional allows (where it isn't also a reactant, and the calculated solids and 100 Pa of O2 can make it up; RPBE's is often many powers of ten above the others', and can give false etching), and the face keeps its structure. In a cycle, residues stay on top and block the face, and a solid that their chemical potentials favour is only noted. The precursor was also run by itself, on the steps that all its cycles on this face share, and once more with its metal's carbides, nitrides, oxides and phosphides free to grow and one atomic layer of the film within reach. Any carbon of its own can also become graphite, with no barrier, in a third such run, and in no other. In those three its own O, and its N except on a nitride, are crowded as its other fragments are. No other solid has a surface of its own, so the model can miss the growth of an oxide that ends a real window. The cycles ended sooner only where they repeated exactly, or were very slow to integrate. Any others are marked as still changing if their deposit varied by over 5% plus 0.005 atoms a nm² in the last 30, unless they swing. A swing's mean can depend on the time steps. Bare foreign adatoms that are under 1e-20 a site name no solid, unless the face also holds islands of them, or bare carbon chains.", "crowding": "A fragment's binding weakens as in DFT's layers of it, or of one with the same two or more atoms other than H, and steeply beyond the densest, which a small cell can make too sharp for a large ligand. Any other, and NH3, is raised by the layer's spreading pressure times its van der Waals footprint, and if it's volatile by at most its binding. Any attraction in DFT's layers is left out, unless single atoms gather into islands. A gas with a calculated vapour pressure counts as volatile above 1e-4 Pa, a sharp switch that can itself start or stop the growth. Only this cycle's own layers lend their curves, so another cycle on this face may crowd the same fragment differently. A molecule that may lie on top of the layer takes almost no room, so one that evaporates slowly can pile up past a layer. A metal complex's saddle is raised as its reactants are, and any other by the mean of its two sides. There are no hydrogen bonds between unlike species, so NH3 and H2O are hindered too much. In 5678 of our rev-vdW-DF2 calculations of a fragment or a saddle in a layer of another, made after this rule was chosen, the mean rise was 0.52 eV, and 0.80 eV by this rule, whose mean error was 0.50 eV (77% of the rises' mean size). 40% of those layers were of O, CO, Cl or F, and 75% on pure metals. A full layer can jam, since a step's products need their whole size in it, which can give a false lack of growth. Growth can be very sensitive to those sizes: making one residue 7% smaller cut one cycle's a hundredfold, and giving fragments that differ only in H their own sizes, in place of one, moved some onsets by over 200 K, in several functionals alike. The model also assumes that H crowds only H, that bare metal atoms crowd only each other, that a co-reactant's own O, N, halogen, Si, B, Al or Zn species crowd only each other (but for O beside a halide or oxide precursor), and that all the rest crowd each other. In DFT's layers those groups do crowd each other. The assumption stands in for a real layer's defects and for reactions on top of it, so the groups' amounts can add up to more than a real face holds. One further run has a single group. Where a layer was calculated in two cells, and its lone fragment binds more strongly in the wider one than in the narrower, that gain is left out, as is any smaller repulsion."}, "checks_against_measurements": ["This model missed our pass mark against published processes (70% of each outcome right, and temperatures within 50 K, better than guessing their median and 75% in order). So did an earlier version, whose cases guided its changes. It ran at its own doses, on flat faces, and is fitted to no case, but wasn't built blind to any. Growth counted, self-limited or not, at any temperature that the paper tried, unless one foreign solid stayed favoured. The figures are rev-vdW-DF2's. Its new cases are too few for a pass. Of 6 processes that grew the metal, it grew it in 3, but all of those are just old cases with one more dose. In 6 that grew an oxide or a nitride, it grew no metal, but nothing else either. For 7 precursors, its temperatures of decomposition were a mean 219 K from the published ones (42% of the absolute temperature; +162 K with its sign), or 120 K (23%; +40 K) if their carbon can become graphite, against 85 K for guessing their median. Many of the published ones are only upper bounds, and one is disputed. On the old cases, which are no test of the changes, it grew the metal in 19 of the 24 that did (RPBE in 4, and rev-vdW-DF2 in 2 if every adsorbate crowds every other), and wrongly in 3 of the 11 that didn't. It was off by 78 K (16%; +58 K) in 18 lowest reported temperatures of growth, against 47 K for guessing, and by 267 K (50%; +255 K) in 8 of decomposition, or 126 K (24%; +37 K) with graphite, against 86 K. Temperatures outside 50 to 650 °C count as those ends, and without graphite 9 of the 15 precursors didn't decompose below 650 °C. Most of the processes that grew the metal burn the ligands of Ru, Rh or Ir, and none confirms the model's growth from a chloride, or of a silicide or an aluminide.", "The model also missed our pass mark on published processes for Co, Cu, Ni, Pt, W and four nitrides, with no silicide or aluminide among them. They were listed beforehand, but the model was then changed after runs on closely related cycles, and a few weren't calculated. In rev-vdW-DF2 it grew the metal in 13 of 15 that did (7 if every adsorbate crowds every other, and 4 in RPBE), though two of those were only a Cu precursor's own decomposition. The count stayed at 13 until more of nitrogen's steps were added, which made it 14, but that came after these results had been seen, so the gain is no test. It grew the metal in just 2 of 12 more that had been set aside as poorer tests. It grew a conducting nitride in 2 of 10 that did, and only from 450 °C. Of 28 that gave an oxide, another nitride or nothing, it wrongly grew the conductor in 11 (4 with that crowding), and nothing in 14. With O₂ or O₃ as the only co-reactant, all 12 processes of Co, Cu, Ni and W really gave oxides, but it gave the metal in 7. It was off by a mean 122 K (23% of the absolute temperature; +89 K with its sign) in 11 lowest reported temperatures of growth, most of all on the nitrides, against 79 K for guessing their median. In 11 temperatures of decomposition, many only bounds and none on Cu or Ni, it was off by 264 K (51%; +264 K), or 135 K (26%; +84 K) with graphite, against 66 K. Those figures count as 650 °C the 2 that didn't grow below that, and the 7 that didn't decompose (1 with graphite).", "Against the tabulated enthalpies of 26 whole reactions of 12 precursors (halides, carbonyls and RuO₄), for each molecule of precursor, the mean absolute error was 1.57 eV (47% of the mean size) in rev-vdW-DF2, 1.59 (47%) in r²SCAN+rVV10, 1.94 (57%) in optB88-vdW and 1.76 (52%) in RPBE. Every one was too far uphill in every method, so the methods' spread doesn't show this error. VASP repeated three of them in all but RPBE, and was a further 0.05 to 0.36 eV uphill (2% to 13% of the error). In rev-vdW-DF2, 93 differences between them of over 0.3 eV (5.1 on average) were 15% off, and 95% had the right sign. So rev-vdW-DF2 missed our pass mark (0.5 eV and 15%). For 3 that burn two precursors' ligands, the mean absolute error was 5.53 eV (8.9% of the mean size) in rev-vdW-DF2, 4.46 (7.1%) in r²SCAN+rVV10, 5.67 (9.1%) in optB88-vdW and 4.88 (7.8%) in RPBE. So rev-vdW-DF2 missed our pass mark (the same).", "Against 15 barriers of small molecules on Ru, Rh, Ir and NiAl, derived from measurements (three are those of functionals that match molecular beams, one of them RPBE), the mean absolute error was 0.41 eV (46% of the mean size) in rev-vdW-DF2, 0.50 (55%) in r²SCAN+rVV10, 0.35 (39%) in optB88-vdW and 0.16 (18%) in RPBE. On average rev-vdW-DF2 put the 7 from the gas 0.56 eV (77%) too low, the 5 splittings on the surface 0.29 eV (31%) too low and the 3 recombinations 0.28 eV (22%) too high. In rev-vdW-DF2, 29 differences between them of over 0.2 eV (0.87 on average) were 58% off, and 86% had the right sign. So rev-vdW-DF2 missed our pass mark (0.2 eV and 25%, with differences under 50% off and 85% right in sign). RPBE met it. Trends between faces are barely tested. No measured case had a halogen, a precursor or a large ligand, or was on Mo or a silicide.", "Against 9 binding energies of H, O and small molecules on Ru, Rh and Ir, derived from measurements, the mean absolute error was 0.33 eV (29% of the mean size) in rev-vdW-DF2, 0.49 (43%) in r²SCAN+rVV10, 0.33 (29%) in optB88-vdW and 0.29 (25%) in RPBE. In rev-vdW-DF2, all of them were too strong. RPBE's error is mostly that of NH₃ and two alkanes, which it binds too weakly or not at all. In rev-vdW-DF2, 7 differences between them of over 0.2 eV (0.61 on average) were 25% off, and 100% had the right sign. So rev-vdW-DF2 missed our pass mark (0.2 eV and 25%, with differences under 50% off and 85% right in sign). Trends between faces are barely tested. No measured case had a halogen, a precursor or a large ligand, or was on Mo or a compound."], "this_network": {"fragments": 93, "steps": {"with a saddle": 164, "with no saddle on their lowest proposed path": 1, "with an estimated top": 4}, "layers": 14}, "how_steps_are_given": "Each functional's list is the reaction energy and the barrier (electronic, in eV), and log10 of the rate constant per second at 200, 300 and 400 °C. All are for the bare face, and count from reactants that lie apart, so crowding changes them. A rate is the constant times each reactant's coverage, and a landing's is for one site at its dose's pressure. The bonds and the prefactor are rev-vdW-DF2's, and the prefactor goes with the electronic barrier at 300 °C. The lists of fastest steps rank only scissions, chosen transfers and desorption, and not additions or most other reverse steps, which may be faster.", "cycle": {"simulation": "rev-vdW-DF2's at 300 °C", "outcome": "self-limited growth", "its last cycle's balance for each Cu atom, to two figures, without traces but with side reactions, which an endless supply of gas can make huge": "Cu(P(CH3)3)Cp(g) + 2.5e+06 O3(g) + 1.7 H2(g) → Cu(s) + 0.056 CpH(g) + P(CH3)3(g) + 4.7 CO2(g) + 0.054 CO(g) + 3.7e+06 O2(g) + 4 H2O(g)", "route": "One closed route along that cycle's net flows, for one unit of Cu. Others run beside it, so its net reaction needn't be the balance. On balance this route takes up no H2.", "net": {"reaction": "Cu(P(CH3)3)Cp(g) + 25/2 O3(g) → Cu(s) + P(CH3)3(g) + 5 CO2(g) + 25/2 O2(g) + 5/2 H2O(g)", "agreement": "The functionals agree on the sign at 300 °C, where they differ by up to 5.90 eV, or 12% of its mean size.", "by_other_methods": {"about": "Enthalpy at 298 K, partly from measurement. The gases and the solid's free atoms are in each method, in Gaussians, with rev-vdW-DF2's vibrations. The atoms condense by their elements' measured enthalpies of sublimation (CRC Handbook, 2000), and a compound forms from its elements in rev-vdW-DF2. It has no spin–orbit coupling, whose lowering of a heavy atom would put deposition further downhill. No rate or simulation uses it. Against the tabulated enthalpies of 12 reductions of gaseous halides and oxides by H₂, the mean absolute error was 0.46 eV (20% of the mean size) in ωB97M-V, 0.55 (23%) in ωB97M(2) and 0.35 (15%) in CCSD(T). So ωB97M-V missed our pass mark (0.5 eV and 15%). On the 26 reactions by which the slabs' methods were checked, the mean absolute error was 0.72 eV (21% of the mean size) in ωB97M-V, 0.85 (25%) in ωB97M(2) and 0.32 (9.4%) in CCSD(T). On the 3 that burn ligands, the mean absolute error was 1.68 eV (2.7% of the mean size) in ωB97M-V, 1.68 (2.7%) in ωB97M(2) and 0.32 (2.1%) in CCSD(T) (on the 1 that gave a value). No scored case had Rh or Ir.", "enthalpy_at_25_°C_eV": {"CCSD(T)": -47.17, "ωB97M-V": -51.34, "ωB97M(2)": -50.48}}}, "doses": [{"dose": "Cu(P(CH3)3)Cp", "sum": "Cu(P(CH3)3)Cp(g) → Cu(s) + P(CH3)3(g) + (Cp)*", "steps": [{"step": "Cu(P(CH3)3)Cp(g) → Cu(P(CH3)3)(Cp)*", "rev-vdW-DF2": [-1.71, 0.0, 3.8, 3.7, 3.7], "r²SCAN+rVV10": [-2.17, 0.0, 3.8, 3.7, 3.7], "optB88-vdW": [-1.86, 0.0, 3.8, 3.7, 3.7], "RPBE": [0.12, 0.12, -2.1, -1.7, -1.4]}, {"step": "Cu(P(CH3)3)(Cp)* → Cu(P(CH3)3)* + (Cp)*", "note": "Its lowest proposed path had no saddle. Any further barrier is the height of a pose on that path over the lowest one.", "rev-vdW-DF2": [-0.26, 0.03, 11.6, 11.7, 11.7], "r²SCAN+rVV10": [-0.29, 0.0, 12.2, 12.2, 12.1], "optB88-vdW": [-0.21, 0.09, 11.0, 11.2, 11.3], "RPBE": [-0.36, 0.08, 11.2, 11.3, 11.4], "log10_prefactor": 12.0}, {"step": "Cu(P(CH3)3)* → Cu* + P(CH3)3*", "rev-vdW-DF2": [0.17, 0.7, 5.1, 6.4, 7.3], "r²SCAN+rVV10": [0.14, 0.63, 5.8, 6.9, 7.7], "optB88-vdW": [0.17, 0.71, 5.0, 6.3, 7.2], "RPBE": [0.54, 1.05, 1.4, 3.3, 4.6], "bonds_at_the_saddle": "Cu–P 2.43 Å", "log10_prefactor": 12.5}, {"step": "P(CH3)3* → P(CH3)3(g)", "rev-vdW-DF2": [1.46, 1.46, 1.7, 4.2, 6.0], "r²SCAN+rVV10": [1.77, 1.77, -1.5, 1.5, 3.7], "optB88-vdW": [1.51, 1.51, 1.2, 3.8, 5.6], "RPBE": [0.48, 0.48, 12.2, 12.8, 13.1], "log10_prefactor": 17.1}, {"step": "Cu* → Cu(s)"}]}, {"dose": "O3", "sum": "(Cp)* + 25/2 O3(g) → 5 CO2(g) + 25/2 O2(g) + 5/2 H2O(g)", "steps": [{"step": "O3(g) → O3*", "times": "25/2", "rev-vdW-DF2": [-2.43, 0.0, 5.1, 5.0, 5.0], "r²SCAN+rVV10": [-3.0, 0.0, 5.1, 5.0, 5.0], "optB88-vdW": [-2.55, 0.0, 5.1, 5.0, 5.0], "RPBE": [-1.52, 0.0, 5.1, 5.0, 5.0]}, {"step": "O3* → O2* + O*, with no saddle by assumption", "times": "25/2", "note": "Many starts of O3* fell apart as they relaxed on the learned potential PET-MAD, so the simulation lets it split and rejoin with no saddle, beside any path that has one. DFT didn't test that."}, {"step": "O2* → O2(g)", "times": "25/2", "rev-vdW-DF2": [0.99, 0.99, 6.3, 8.0, 9.2], "r²SCAN+rVV10": [1.16, 1.16, 4.5, 6.6, 8.0], "optB88-vdW": [1.06, 1.06, 5.6, 7.4, 8.7], "RPBE": [0.18, 0.18, 13.0, 13.1, 13.1], "log10_prefactor": 16.8}, {"step": "(Cp)* + O* → cyclo[CH(O)CHCHCHCH]*", "rev-vdW-DF2": [0.62, 1.04, 1.8, 3.7, 5.1], "r²SCAN+rVV10": [0.79, 1.31, -1.1, 1.4, 3.1], "optB88-vdW": [0.63, 0.99, 2.4, 4.2, 5.5], "RPBE": [0.6, 0.95, 2.7, 4.5, 5.7], "bonds_at_the_saddle": "O–C 1.87 Å", "log10_prefactor": 12.9}, {"step": "cyclo[CH(O)CHCHCHCH]* → CHCHCHCHCHO*", "rev-vdW-DF2": [0.16, 0.77, 5.4, 6.8, 7.8], "r²SCAN+rVV10": [0.06, 0.77, 5.5, 6.8, 7.8], "optB88-vdW": [0.16, 0.78, 5.3, 6.7, 7.7], "RPBE": [0.09, 0.76, 5.5, 6.9, 7.8], "bonds_at_the_saddle": "C–C 2.15 Å", "log10_prefactor": 13.6}, {"step": "CHCHCHCHCHO* + O* → CHCHCCHCHO* + OH*", "rev-vdW-DF2": [-0.13, 0.79, 5.9, 7.2, 8.1], "r²SCAN+rVV10": [-0.18, 0.89, 4.9, 6.3, 7.4], "optB88-vdW": [-0.1, 0.82, 5.5, 6.9, 7.8], "RPBE": [-0.1, 0.8, 5.8, 7.0, 8.0], "bonds_at_the_saddle": "C–H 1.41 Å, H–O 1.28 Å", "log10_prefactor": 14.1}, {"step": "CHCHCCHCHO* + O* → CHCHCCHCO* + OH*", "rev-vdW-DF2": [-0.1, 1.12, 2.9, 4.7, 6.0], "r²SCAN+rVV10": [-0.12, 1.23, 1.7, 3.7, 5.2], "optB88-vdW": [-0.03, 1.19, 2.0, 4.0, 5.4], "RPBE": [-0.06, 1.17, 2.3, 4.2, 5.6], "bonds_at_the_saddle": "C–H 1.39 Å, H–O 1.31 Å", "log10_prefactor": 14.5}, {"step": "CHCHCCHCO* → CHCHCCH* + CO*", "rev-vdW-DF2": [0.09, 0.89, 4.1, 5.7, 6.9], "r²SCAN+rVV10": [0.02, 0.98, 3.2, 5.0, 6.2], "optB88-vdW": [0.14, 0.9, 4.0, 5.7, 6.8], "RPBE": [-0.02, 0.8, 5.1, 6.6, 7.6], "bonds_at_the_saddle": "C–C 1.89 Å", "log10_prefactor": 13.6}, {"step": "CHCHCCH* + O* → CHCHCCHO*", "rev-vdW-DF2": [-0.9, 1.05, 2.0, 3.9, 5.3], "r²SCAN+rVV10": [-0.67, 1.33, -1.0, 1.5, 3.3], "optB88-vdW": [-0.95, 0.97, 2.9, 4.7, 6.0], "RPBE": [-1.1, 1.01, 2.5, 4.4, 5.7], "bonds_at_the_saddle": "C–O 2.11 Å", "log10_prefactor": 13.2}, {"step": "CHCHCCHO* → CHCHCCO* + H*", "rev-vdW-DF2": [0.37, 0.98, 4.7, 6.3, 7.4], "r²SCAN+rVV10": [0.37, 1.04, 4.1, 5.8, 7.0], "optB88-vdW": [0.4, 1.05, 4.0, 5.7, 6.9], "RPBE": [0.22, 0.87, 5.9, 7.3, 8.3], "bonds_at_the_saddle": "C–H 1.59 Å", "log10_prefactor": 14.9}, {"step": "CHCHCCO* → CCO* + C2H2*", "rev-vdW-DF2": [0.21, 1.23, 0.1, 2.3, 3.9], "r²SCAN+rVV10": [0.02, 1.23, 0.2, 2.4, 3.9], "optB88-vdW": [0.26, 1.27, -0.3, 2.0, 3.6], "RPBE": [0.19, 1.27, -0.3, 2.0, 3.6], "bonds_at_the_saddle": "C–C 2.06 Å", "log10_prefactor": 13.2}, {"step": "C2H2* + O* → CHCHO*", "rev-vdW-DF2": [-0.56, 1.09, 1.6, 3.6, 5.1], "r²SCAN+rVV10": [-0.3, 1.34, -1.0, 1.5, 3.2], "optB88-vdW": [-0.61, 1.05, 2.1, 4.1, 5.4], "RPBE": [-0.78, 1.08, 1.7, 3.7, 5.1], "bonds_at_the_saddle": "C–O 1.95 Å", "log10_prefactor": 13.3}, {"step": "CHCHO* → CHCO* + H*", "rev-vdW-DF2": [0.23, 0.98, 4.8, 6.4, 7.6], "r²SCAN+rVV10": [0.22, 1.04, 4.2, 5.9, 7.1], "optB88-vdW": [0.25, 1.05, 4.2, 5.9, 7.1], "RPBE": [0.07, 0.86, 6.1, 7.5, 8.5], "bonds_at_the_saddle": "C–H 1.49 Å", "log10_prefactor": 15.1}, {"step": "CHCO* + O* → CCO* + OH*", "rev-vdW-DF2": [-0.58, 0.51, 8.5, 9.3, 9.8], "r²SCAN+rVV10": [-0.65, 0.54, 8.2, 9.0, 9.6], "optB88-vdW": [-0.55, 0.56, 7.9, 8.7, 9.4], "RPBE": [-0.56, 0.53, 8.3, 9.1, 9.6], "bonds_at_the_saddle": "C–H 1.34 Å, H–O 1.32 Å", "log10_prefactor": 13.7}, {"step": "CCO* + O* → CC(O)O*", "times": "2", "rev-vdW-DF2": [0.86, 1.18, 0.2, 2.4, 3.9], "r²SCAN+rVV10": [1.08, 1.3, -1.1, 1.3, 3.0], "optB88-vdW": [0.9, 1.21, -0.1, 2.1, 3.6], "RPBE": [0.78, 1.28, -0.9, 1.5, 3.1], "bonds_at_the_saddle": "C–O 1.79 Å", "log10_prefactor": 12.8}, {"step": "CC(O)O* → CO2* + C*", "times": "2", "rev-vdW-DF2": [0.43, 0.76, 5.6, 7.0, 8.0], "r²SCAN+rVV10": [0.47, 0.78, 5.4, 6.9, 7.9], "optB88-vdW": [0.41, 0.75, 5.7, 7.1, 8.1], "RPBE": [0.1, 0.69, 6.3, 7.6, 8.5], "bonds_at_the_saddle": "C–C 2.13 Å", "log10_prefactor": 13.7}, {"step": "CO2* → CO2(g)", "times": "5", "rev-vdW-DF2": [0.14, 0.14, 12.6, 12.7, 12.8], "r²SCAN+rVV10": [0.21, 0.21, 11.9, 12.1, 12.2], "optB88-vdW": [0.19, 0.19, 12.1, 12.3, 12.4], "RPBE": [-0.08, 0.0, 13.0, 13.1, 13.1], "log10_prefactor": 14.0}, {"step": "2 OH* → H2O* + O*", "times": "5/2", "rev-vdW-DF2": [0.55, 0.55, 8.4, 9.3, 9.9], "r²SCAN+rVV10": [0.78, 0.78, 5.9, 7.5, 8.5], "optB88-vdW": [0.56, 0.56, 8.3, 9.3, 9.8], "RPBE": [0.26, 0.34, 10.2, 10.7, 11.0], "bonds_at_the_saddle": "O–H 1.38 Å, H–O 1.11 Å", "log10_prefactor": 14.2}, {"step": "H2O* → H2O(g)", "times": "5/2", "rev-vdW-DF2": [0.31, 0.31, 11.7, 12.1, 12.3], "r²SCAN+rVV10": [0.44, 0.44, 10.2, 10.8, 11.3], "optB88-vdW": [0.32, 0.32, 11.5, 11.9, 12.2], "RPBE": [-0.04, 0.0, 13.0, 13.1, 13.1], "log10_prefactor": 14.8}, {"step": "C* + O* → CO*", "times": "2", "rev-vdW-DF2": [-2.74, 0.99, 3.0, 4.8, 6.1], "r²SCAN+rVV10": [-2.49, 1.15, 1.2, 3.3, 4.8], "optB88-vdW": [-2.74, 0.99, 3.0, 4.8, 6.1], "RPBE": [-3.07, 0.97, 3.2, 5.0, 6.2], "bonds_at_the_saddle": "C–O 2.02 Å", "log10_prefactor": 13.5}, {"step": "CO* + O* → CO2*", "times": "3", "rev-vdW-DF2": [-0.66, 0.68, 6.0, 7.2, 8.1], "r²SCAN+rVV10": [-0.32, 0.81, 4.6, 6.1, 7.1], "optB88-vdW": [-0.69, 0.65, 6.3, 7.5, 8.3], "RPBE": [-1.24, 0.62, 6.6, 7.7, 8.6], "bonds_at_the_saddle": "C–O 1.73 Å", "log10_prefactor": 13.2}, {"step": "H* + O* → OH*", "times": "2", "rev-vdW-DF2": [-0.57, 1.07, 2.8, 4.7, 6.1], "r²SCAN+rVV10": [-0.5, 1.22, 1.2, 3.4, 5.0], "optB88-vdW": [-0.58, 1.1, 2.5, 4.5, 5.9], "RPBE": [-0.58, 1.05, 3.1, 4.9, 6.3], "bonds_at_the_saddle": "O–H 1.52 Å", "log10_prefactor": 14.1}]}]}, "competing_reactions": {"fastest_steps_of_each_reactant_and_ligand": {"Cu(P(CH3)3)(Cp)*": [{"step": "Cu(P(CH3)3)(Cp)* → Cu(P(CH3)3)* + (Cp)*", "values": "as above"}, {"step": "Cu(P(CH3)3)(Cp)* + O* → Cu(P(CH3)3)* + cyclo[CH(O)CHCHCHCH]*", "note": "Its top isn't a converged saddle, but is held where a learned potential's was.", "rev-vdW-DF2": [0.36, 0.41, 7.3, 8.1, 8.7], "r²SCAN+rVV10": [0.5, 0.61, 5.2, 6.4, 7.2], "optB88-vdW": [0.43, 0.43, 7.5, 8.3, 8.9], "RPBE": [0.25, 0.26, 8.9, 9.5, 9.8], "log10_prefactor": 11.7}, {"step": "Cu(P(CH3)3)(Cp)* → Cu(Cp)* + P(CH3)3*", "rev-vdW-DF2": [-0.28, 0.41, 7.3, 8.1, 8.7], "r²SCAN+rVV10": [-0.3, 0.43, 7.0, 7.9, 8.4], "optB88-vdW": [-0.25, 0.4, 7.4, 8.2, 8.7], "RPBE": [-0.58, 0.52, 6.2, 7.1, 7.8], "bonds_at_the_saddle": "Cu–P 2.50 Å", "log10_prefactor": 11.7}, {"step": "Cu(P(CH3)3)(Cp)* → Cu(P(CH3)3)Cp(g)", "rev-vdW-DF2": [1.71, 1.71, -0.7, 2.4, 4.6], "r²SCAN+rVV10": [2.17, 2.17, -5.5, -1.6, 1.2], "optB88-vdW": [1.86, 1.86, -2.2, 1.1, 3.5], "RPBE": [-0.12, 0.0, 13.0, 13.1, 13.1], "log10_prefactor": 17.5}], "O3*": [{"step": "O3* → O2* + O*", "rev-vdW-DF2": [-1.63, 0.03, 12.7, 12.8, 12.8], "r²SCAN+rVV10": [-1.96, 0.07, 12.4, 12.5, 12.6], "optB88-vdW": [-1.66, 0.03, 12.8, 12.8, 12.8], "RPBE": [-1.41, 0.04, 12.6, 12.7, 12.7], "bonds_at_the_saddle": "O–O 1.64 Å", "log10_prefactor": 13.1}, {"step": "O3* → O3(g)", "rev-vdW-DF2": [2.43, 2.43, -8.5, -4.1, -1.1], "r²SCAN+rVV10": [3.0, 3.0, -14.6, -9.1, -5.3], "optB88-vdW": [2.55, 2.55, -9.8, -5.2, -2.0], "RPBE": [1.52, 1.52, 1.2, 3.9, 5.7], "log10_prefactor": 17.2}], "H2*": [{"step": "H2* → H2(g)", "rev-vdW-DF2": [0.04, 0.04, 11.2, 11.1, 11.0], "r²SCAN+rVV10": [0.05, 0.05, 11.1, 11.1, 11.0], "optB88-vdW": [0.05, 0.05, 11.1, 11.0, 11.0], "RPBE": [-0.02, 0.0, 11.9, 11.6, 11.5], "log10_prefactor": 11.4}, {"step": "H2* → 2 H*", "rev-vdW-DF2": [-0.37, 0.55, 4.8, 5.6, 6.2], "r²SCAN+rVV10": [-0.67, 0.33, 7.1, 7.5, 7.7], "optB88-vdW": [-0.27, 0.67, 3.5, 4.6, 5.3], "RPBE": [-0.19, 0.75, 2.7, 3.9, 4.7], "bonds_at_the_saddle": "H–H 1.00 Å", "log10_prefactor": 10.4}], "P(CH3)3*": [{"step": "P(CH3)3* → P(CH3)3(g)", "values": "as above"}, {"step": "P(CH3)3* → P(CH3)2* + CH3*", "rev-vdW-DF2": [0.85, 1.66, -4.4, -1.4, 0.7], "r²SCAN+rVV10": [0.63, 1.66, -4.4, -1.4, 0.8], "optB88-vdW": [0.95, 1.71, -4.9, -1.8, 0.4], "RPBE": [1.01, 1.84, -6.2, -2.9, -0.5], "bonds_at_the_saddle": "C–P 2.58 Å", "log10_prefactor": 13.3}], "(Cp)*": [{"step": "(Cp)* + O* → cyclo[CCHCHCHCH]* + OH*", "rev-vdW-DF2": [0.6, 1.12, 2.3, 4.1, 5.4], "r²SCAN+rVV10": [0.58, 1.18, 1.6, 3.5, 4.9], "optB88-vdW": [0.62, 1.18, 1.6, 3.5, 4.9], "RPBE": [0.62, 1.15, 1.9, 3.8, 5.1], "bonds_at_the_saddle": "C–H 1.48 Å, H–O 1.20 Å", "log10_prefactor": 13.9}, {"step": "(Cp)* → cyclo[CCHCHCHCH]* + H*", "rev-vdW-DF2": [1.16, 1.86, -5.2, -2.1, 0.2], "r²SCAN+rVV10": [1.08, 1.89, -5.5, -2.3, 0.0], "optB88-vdW": [1.2, 1.93, -5.9, -2.6, -0.3], "RPBE": [1.2, 1.89, -5.5, -2.3, 0.0], "bonds_at_the_saddle": "C–H 1.81 Å", "log10_prefactor": 14.3}, {"step": "(Cp)* → CHCHCHCHCH*", "rev-vdW-DF2": [1.5, 1.93, -7.5, -4.0, -1.6], "r²SCAN+rVV10": [1.31, 1.86, -6.7, -3.4, -1.1], "optB88-vdW": [1.56, 2.01, -8.3, -4.7, -2.2], "RPBE": [1.61, 2.07, -9.0, -5.3, -2.7], "bonds_at_the_saddle": "C–C 2.40 Å", "log10_prefactor": 12.9}]}, "the_precursor_alone": {"about": "One dose and purge of the precursor on the clean face at 400 °C, in rev-vdW-DF2's simulation.", "gases_given_off_less_taken_up_per_nm2": {"Cu(P(CH3)3)Cp(g)": -4.4, "P(CH3)3(g)": 4.4, "CpH(g)": 1.5, "C2H2(g)": 0.018}, "left_on_each_nm2": {"(Cp)*": 1.7, "cyclo[CCHCHCHCH]*": 0.53, "Cu(cyclo[CCHCHCHCH])*": 0.43, "CHCCHCHC*": 0.19, "C2*": 0.088}, "one_of_its_routes": "Cu(P(CH3)3)Cp(g) → Cu(s) + P(CH3)3(g) + (Cp)*", "steps": [{"step": "Cu(P(CH3)3)Cp(g) → Cu(P(CH3)3)(Cp)*", "values": "as above"}, {"step": "Cu(P(CH3)3)(Cp)* → Cu(P(CH3)3)* + (Cp)*", "values": "as above"}, {"step": "Cu(P(CH3)3)* → Cu* + P(CH3)3*", "values": "as above"}, {"step": "P(CH3)3* → P(CH3)3(g)", "values": "as above"}, {"step": "Cu* → Cu(s)", "values": "as above"}]}, "by_thermodynamics": {"about": "Each reactant's most favourable overall reaction by itself or with the film, whatever its rate, among the calculated solids and this network's gases, by rev-vdW-DF2's free energy at 300 °C.", "Cu(P(CH3)3)Cp": {"reaction": "2 Cu(s) + Cu(P(CH3)3)Cp(g) → Cu3P(s) + 9/2 C(s) + 7/2 CH4(g)", "agreement": "The functionals agree on the sign at 300 °C, where they differ by up to 0.92 eV, or 18% of its mean size."}, "O3": {"reaction": "6 Cu(s) + O3(g) → 3 Cu2O(s)", "agreement": "The functionals agree on the sign at 300 °C, where they differ by up to 1.76 eV, or 37% of its mean size."}, "H2": "none"}, "decomposition_in_the_gas": {"method": "Single points in Gaussian bases in our DFT code, on PBE0-D3(BJ) structures, for the single steps that a search with the learned potential OrbMol-v2 found likeliest. Saddles have transition-state theory's rates, and bonds that break without one a ceiling, from rejoining at every collision. The rates are for 10 Pa of the vapour in 100 Pa of N2, and are forward ones alone, so less is lost where the products rejoin. Surfaces, chains and routes of several steps aren't counted, and can be far faster. Against 5 measured rates of silanes' and aluminium alkyls' eliminations at high pressure, the rates were off by a mean factor of 18.1 in ωB97M-V, 19.8 in PBE0-D3(BJ) and 86.0 in r²SCAN-D4. As free-energy barriers, in ωB97M-V, 8 differences between them of over 0.2 eV (0.68 on average) were 29% off, and 100% had the right sign. So ωB97M-V missed our pass mark (tenfold, with differences under 50% off and 85% right in sign). No transition metal's rate was checked, nor the slowing at low pressure. These rates aren't in the simulation.", "Cu(P(CH3)3)Cp": {"fastest_at_400_°C": "Cu(P(CH3)3)Cp → CuCp + P(CH3)3", "doubts": ["Some of these results are doubtful; see the notes after them."], "log10 of a ceiling on the calculated channels' forward rate per second at 200, 300 and 400 °C": {"ωB97M-V": [-5.2, -1.2, 1.6], "PBE0-D3(BJ)": [-7.0, -2.7, 0.3], "r²SCAN-D4": [-10.7, -5.7, -2.3], "ωB97M(2)": [-9.4, -4.7, -1.4], "CCSD(T)": [-8.1, -3.6, -0.4]}, "notes_on_the_results": {"doubts": ["ωB97M-V's energy of Cu(P(CH3)3)Cp → CuCp + P(CH3)3 is 26 kJ/mol below CCSD(T)'s 240 (both electronic), so the main value is unsure."]}}, "O3": {"fastest_at_400_°C": "O3 → O2 + O", "log10 of a ceiling on the calculated channels' forward rate per second at 200, 300 and 400 °C": {"ωB97M-V": [0.5, 1.8, 2.7], "PBE0-D3(BJ)": [0.5, 1.8, 2.7], "r²SCAN-D4": [-1.4, 0.2, 1.4], "ωB97M(2)": [0.3, 1.6, 2.5], "CCSD(T)": [-1.6, 0.1, 1.3]}}, "H2": {"fastest_at_400_°C": "H2 → 2 H", "log10 of a ceiling on the calculated channels' forward rate per second at 200, 300 and 400 °C": {"ωB97M-V": [-39.8, -31.6, -25.8], "PBE0-D3(BJ)": [-38.0, -30.1, -24.5], "r²SCAN-D4": [-39.4, -31.3, -25.6], "ωB97M(2)": [-39.8, -31.6, -25.8], "CCSD(T)": [-40.2, -31.9, -26.1]}}}}, "simulated_growth": {"about": "Simulated every 25 °C. Growth is the metal's atoms a nm² in the last cycle, and counts from 0.15. It's unlimited, as in chemical vapour deposition, if it's over 30 or if a dose of the precursor by itself still deposits over a quarter as much after 200 to 1,900 s of it, on the shared steps, which lack any traps or routes that this cycle's add. That deposit may then still be changing, by tenfold or more. What one reactant deposits otherwise is named at about that share, and etching is a net loss of the metal. Such rates assume an endless supply of gas. Self-limited growth needn't be saturated, since the cycle may clear the residues that stop a reactant by itself. A window is where growth is self-limited, the metal's share of the deposit is within 9 at.% of the film's, the precursor doesn't go on depositing with its residues, and no foreign solid is named. One is named only if it's favoured at the end of every dose (in unlimited growth, of the precursor's), among the elements and the incomplete set of compounds, nearly all binary, that were calculated. The face also has to hold over one atom a nm² of each of its foreign elements, even if only in whole ligands, so a solid may be favoured within a window too. Of several, the one that gains most for each of its atoms is named, though another may be more stable. All four functionals put every checked deposition from a halide, a carbonyl or RuO4 too far uphill, by about half of its enthalpy's mean size, so a lack of growth, or etching, may be false even where they agree.", "doubt": "As the precursor lands, a ligand already lets go of much of its hold on the metal, so its binding includes that, and its first barriers aren't those of the whole molecule. Whether a search finds such a form is partly chance, and can make similar precursors' binding differ by over 2 eV. The precursor's carbon has no sink in the model's main runs, so any that stays shuts the face, and limits the growth by assumption. A lack of deposition by the precursor alone, or a window's upper end, is therefore no sign that it's stable. In the other limit, if its carbon can also become graphite with no barrier, which may be too easy, the precursor alone first goes on depositing at 400 °C in rev-vdW-DF2. Only bare C atoms and chains become graphite, so any other fragments can jam the face, and delay that by over 100 K. CuO leaves as fast as its vapour pressure in the model allows at 600 to 650 °C in RPBE. That rate is an upper bound, and the pressure can be several powers of ten off, so any etching, onset or end of growth there is unsure. Near or below the simulated amounts of O*, DFT's layers rebuild the face or react, so their saturation is unsure, and a real face may go on reacting.", "rev-vdW-DF2": {"outcomes": {"50 to 125 °C": "no growth of Cu, with solid C favoured", "150 °C": "self-limited growth, with solid C favoured", "175 to 650 °C": "self-limited growth"}, "°C": [100, 150, 200, 250, 300, 350, 400], "Cu in a cycle": [0.022, 2.0, 3.2, 3.2, 3.2, 3.5, 4.4], "Cu from the precursor alone, with no sink for its carbon": [0, 0, 0, 0, 0.016, 0.029, 0.028], "Cu from the precursor alone, if its residues can form solids, and its carbon graphite, with no barrier": [0, 0, 0, 0, 0.016, 0.028, 0.22], "earlier_cycles_that_did_grow_where_the_last_doesn't,_if_ten_or_more": {"125 °C": 26}, "C left in broken ligands by its first dose": [0, 0, 0, 0.043, 0.81, 3.0, 6.0], "at_125_°C_where_the_cycles_give_no_growth": {"left_on_each_nm2": {"O*": 5.1, "cyclo[C(O)CCHCHCH]*": 2.6, "CHCHCCO*": 0.62, "CCO*": 0.05}, "most_limiting_step": "H2* → 2 H*, in the dose and purge of H2. Its barrier on the bare face is 0.55 eV. Made ten times faster both ways, it raises the growth a few cycles later from 0.13 to 0.27, the most of 46 tried that pile up no residue. Over the last 20 of 200 more cycles the mean growth is 0.34 with that haste, and 0.12 without."}}, "r²SCAN+rVV10": {"outcomes": {"50 to 100 °C": "no growth of Cu, with solid C favoured", "125 to 150 °C": "self-limited growth, with solid C favoured", "175 to 650 °C": "self-limited growth"}, "°C": [100, 150, 200, 250, 300, 350, 400], "Cu in a cycle": [0.023, 1.9, 3.2, 3.3, 3.3, 3.7, 4.8], "Cu from the precursor alone, with no sink for its carbon": [0, 0, 0, 0, 0.015, 0.024, 0.027], "Cu from the precursor alone, if its residues can form solids, and its carbon graphite, with no barrier": [0, 0, 0, 0, 0.016, 0.02, 0.65], "C left in broken ligands by its first dose": [0, 0, 0, 0.035, 0.71, 2.8, 5.6], "at_100_°C_where_the_cycles_give_no_growth": {"left_on_each_nm2": {"O*": 4.4, "CHCHCCHO*": 2.9, "CHCHCCO*": 0.64, "cyclo[C(O)CCHCHCH]*": 0.33}, "most_limiting_step": "None was confirmed. Making CHCHCCO* → CCO* + C2H2* ten times faster both ways raises the growth a few cycles later from 0.023 to 0.17, the most of 36 tried that pile up no residue, but that gain fades. Over the last 20 of 200 more cycles the mean growth is 0.036 with that haste, and 0.023 without. No other step was followed so long."}}, "optB88-vdW": {"outcomes": {"50 to 100 °C": "no growth of Cu, with solid C favoured", "125 to 175 °C": "self-limited growth, with solid C favoured", "200 to 650 °C": "self-limited growth"}, "°C": [100, 150, 200, 250, 300, 350, 400], "Cu in a cycle": [0.014, 0.49, 3.9, 3.6, 3.4, 3.6, 4.3], "Cu from the precursor alone, with no sink for its carbon": [0, 0, 0, 0, 0.0084, 0.028, 0.026], "Cu from the precursor alone, if its residues can form solids, and its carbon graphite, with no barrier": [0, 0, 0, 0, 0.0084, 0.024, 0.15], "C left in broken ligands by its first dose": [0, 0, 0, 0.014, 0.3, 2.2, 5.8], "at_100_°C_where_the_cycles_give_no_growth": {"left_on_each_nm2": {"O*": 9.8, "CHCHCCO*": 3.0, "cyclo[C(O)CCHCHCH]*": 0.52, "CuO(Cp)*": 0.22}, "most_limiting_step": "CHCHCCO* → CCO* + C2H2*, in the dose and purge of O3. Its barrier on the bare face is 1.27 eV. Made ten times faster both ways, it raises the growth a few cycles later from 0.014 to 0.22, the most of 45 tried that pile up no residue. Over the last 20 of 200 more cycles the mean growth is 0.17 with that haste, and 0.011 without."}}, "RPBE": {"outcomes": {"50 to 225 °C": "no growth of Cu, with solid CuO favoured", "250 to 275 °C": "no growth of Cu, with solid Cu2O favoured", "300 to 600 °C": "no growth of Cu", "625 to 650 °C": "etching"}, "°C": [100, 150, 200, 250, 300, 350, 400], "Cu in a cycle": [0, 0, 0, 0.006, 0.0093, 0.014, 0.0098], "Cu from the precursor alone, with no sink for its carbon": [0, 0, 0, 0, 0, 0, 0], "Cu from the precursor alone, if its residues can form solids, and its carbon graphite, with no barrier": [0, 0, 0, 0, 0, 0, 0], "C left in broken ligands by its first dose": [0, 0, 0, 0, 0, 0, 0], "at_400_°C_where_the_cycles_give_no_growth": {"left_on_each_nm2": {}, "most_limiting_step": "Cu(P(CH3)3)* → Cu* + P(CH3)3*, in the dose and purge of Cu(P(CH3)3)Cp. Its barrier on the bare face is 1.05 eV. Made ten times faster both ways, it raises the growth a few cycles later from 0.0098 to 0.017, the most of 44 tried that pile up no residue. Over the last 20 of 200 more cycles the mean growth is 0.017 with that haste, and 0.0098 without. It makes a bare adatom, which real growth may not need."}}, "rev-vdW-DF2, if every adsorbate crowds every other": {"50 to 125 °C": "no growth of Cu, with solid C favoured", "150 to 175 °C": "self-limited growth, with solid C favoured", "200 to 350 °C": "no growth of Cu, with solid CuO favoured", "375 to 650 °C": "self-limited growth"}}, "one_simulated_cycle": {"about": "Cycle 21 of rev-vdW-DF2's simulation at 300 °C, on each nm². Only the largest amounts are given.", "doses": [{"dose": "Cu(P(CH3)3)Cp", "gases_given_off_less_taken_up": {"Cu(P(CH3)3)Cp(g)": -3.2, "P(CH3)3(g)": 3.2, "CpH(g)": 0.16}, "left_after_its_purge": {"(Cp)*": 2.9, "Cu(cyclo[CCHCHCHCH])*": 0.12}}, {"dose": "O3", "gases_given_off_less_taken_up": {"O2(g)": 12000000, "O3(g)": -7900000, "CO2(g)": 15, "H2O(g)": 7.5, "CO(g)": 0.17, "CpH(g)": 0.018, "C2H2(g)": 0.015}, "left_after_its_purge": {"O*": 5.6}}, {"dose": "H2", "gases_given_off_less_taken_up": {"H2O(g)": 5.6, "H2(g)": -5.6}, "left_after_its_purge": {}}]}, "simulated_window_up_to_400_°C": {"rev-vdW-DF2": "175 to 400 °C", "r²SCAN+rVV10": "175 to 400 °C", "optB88-vdW": "200 to 400 °C", "RPBE": "none", "agreement": "The functionals disagree on whether there is one.", "rev-vdW-DF2, if every adsorbate crowds every other": "375 to 400 °C", "what the precursor's own deposition leaves of each window if its carbon can also become graphite with no barrier": {"rev-vdW-DF2": "175 to 400 °C", "r²SCAN+rVV10": "175 to 400 °C", "optB88-vdW": "200 to 400 °C"}, "caveat": "Within rev-vdW-DF2's window, a long dose of the precursor by itself favours solid C. It might go on decomposing on that solid, which the model can't show, so a real window may end far lower.", "solids_within_a_cycle": "At 300 °C rev-vdW-DF2 favours solid C after Cu(P(CH3)3)Cp, by 1.37 eV an atom; and CuO after O3, by 0.81 eV an atom. The model keeps such atoms on top, for another dose to remove, so a real film may be less pure, or that solid.", "self-limited growth, without the window's other conditions": {"rev-vdW-DF2": "150 to 400 °C", "r²SCAN+rVV10": "125 to 400 °C", "optB88-vdW": "125 to 400 °C", "RPBE": "none"}}}